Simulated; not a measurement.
{"formula": "VRu2Be", "space_group": "P4/mmm", "property": "relaxed structure and formation energy", "method": {"name": "r²SCAN", "program": "dft", "known_error": "On alloys and other crystals with few anions or none in our tests, it missed measured formation enthalpies by 0.05 eV per atom and volumes by 1.5% on average. Its competing phases and elements may have used any of our builds. Put on one zero, their energies agreed within 0.13 meV per atom in nine of ten, but about one magnetic run in fifty ended in another state."}, "notes": ["A learned potential took the relaxation's first steps, and DFT finished it. No distortion of lower symmetry was looked for, except any that an order of spins or orbitals brings, so the crystal may be unstable against one.", "The hull is built from a list of measured and predicted phases of these elements, in the same method. Most of those were relaxed by a learned potential and then loosely by DFT, which in a few left the potential's cell as it was.", "In our tests the cohesive energies of 22 transition metals missed by 0.4 eV per atom on average, and a compound carries its elements' errors in proportion.", "The states at the Fermi level are averaged over about 0.1 eV.", "The formation energy is relative to bcc V, hcp Ru and hcp Be."], "values": {"formation_energy_eV_per_atom": -0.414, "energy_above_hull_meV_per_atom": 0, "cohesive_energy_eV_per_atom": 5.68, "band_gap_eV": 0.0, "states_at_fermi_level_per_eV_per_atom": 0.49, "unenhanced_sommerfeld_coefficient_mJ_per_K2_per_mol_of_atoms": 1.16, "density_g_per_cm3": 9.03, "volume_Å3_per_atom": 12.04, "magnetic_order": "none", "dimensions_of_bonding": 3, "is_polar": false, "nearest_neighbours_Å": {"Ru–Be": 2.46, "V–Ru": 2.54}, "neighbours": {"V": "8 Ru at 2.54 Å, 2 Be at 2.82 Å and 4 V at 2.92 Å", "Ru": "4 Be at 2.46 Å, 4 V at 2.54 Å and 6 Ru (1 at 2.68, 4 at 2.92 and 1 at 2.96 Å)", "Be": "8 Ru at 2.46 Å and 2 V at 2.82 Å"}, "shortest_distances_of_other_pairs_Å": {"Be–Be": 2.92}, "lowest_mixture_of_other_formulas": [{"formula": "V3Ru4Be", "space_group": "I4/mmm", "share_of_atoms": 0.667, "formation_energy_eV_per_atom": -0.436, "structure_is_by_analogy": true}, {"formula": "Ru2Be3", "space_group": "P4/mbm", "share_of_atoms": 0.278, "formation_energy_eV_per_atom": -0.425, "structure_is_from": "Alexandria"}, {"formula": "Ru", "share_of_atoms": 0.056}], "energy_above_that_mixture_meV_per_atom": -6}, "structure": {"cell": {"a": 2.923, "c": 5.639}, "sites": [["V", "1a", 0, 0, 0], ["Ru", "2h", 0.5, 0.5, 0.2621], ["Be", "1b", 0, 0, 0.5]], "relaxed_in": "r²SCAN", "before_relaxation": {"source": "a calculated one from the Open Quantum Materials Database", "space_group": "P4/mmm", "cell": {"a": 2.933, "c": 5.675}, "sites": [["V", "1a", 0, 0, 0], ["Ru", "2h", 0.5, 0.5, 0.2624], ["Be", "1b", 0, 0, 0.5]]}}, "notes_on_the_results": {"notes": ["Another structure of this formula, one from the Materials Project in space group Fm-3m, lies 7 meV per atom above the crystal.", "The relaxed crystal is itself among the listed phases, one from OQMD.", "No lower state came from starting with parallel or opposed spins."]}, "run_times": {"relaxation_and_ground_state": ["The learned potential PET-OMat, first guess at the structure, which DFT may not use (4 atoms): 8 s on 4 vCPUs (AMD EPYC).", "r²SCAN single point, 11 runs: from 3 s (4 atoms, 720 k-points, light settings) to 15 s (8 atoms, 400 k-points, spin-polarised, light settings) on 4 vCPUs (Intel Xeon), summing to 79 s.", "r²SCAN relaxation (4 atoms, 810 k-points, 6 steps): 6 s on 4 vCPUs (Intel Xeon).", "r²SCAN relaxation (4 atoms, 4,096 k-points, 5 steps): 11 s on 16 vCPUs (Intel Xeon).", "r²SCAN single point with band energies (4 atoms, 968 k-points, bands at 364 k-points): 9 s on 4 vCPUs (Intel Xeon).", "Together these used 9.7 vCPU-minutes."]}}